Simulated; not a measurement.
{"property": "capture of carriers at a defect's level", "host": "monoclinic ZrO₂", "formula": "ZrO2", "space_group": "P2_1/c", "defect": "As on a site of O", "symbol": "As_O", "level": "(+3/+2)", "lies_on": "site 2 of O's 2 kinds (3 Zr at a mean 2.09 Å in the crystal)", "method": "Every value is calculated by DFT, and not measured, in our plane-wave PAW DFT code. Each is under its method's name: the screened hybrid HSE06; DD-r²SCAN, which is r²SCAN with a share of 1/ε∞ = 0.206 of unscreened exact exchange; the middle-range hybrid HISS; or plain r²SCAN, whose gap is too narrow. The cell has 144 sites, on r²SCAN's lattice, with one mean-value k-point and smooth cutoffs centred on 510 eV (HSE06 and HISS) and 540 eV (DD-r²SCAN and r²SCAN). Each charge's start came from a search of many sites, shapes and spins in r²SCAN and HSE06. HSE06 relaxed those starts. To find two states that a downhill path joins, one charge's structure is then given the other charge and relaxed. Each method relaxed both states at those spins, and followed each along the line through the minima, with closed shells kept unpolarised. Lower electronic states were searched for at both minima's structures, and not at the other points. The points take a looser SCF tolerance than the default, which moved a test's energy by under 0.2 meV. Where the carrier leaves its orbital on the defect, the difference of the two curves is extended as a straight line. Levels have Kumagai and Oba's correction (Phys. Rev. B 89, 195205), and count from that method's own band edges. The ions beyond the cell are added, as a second vibration that a point charge displaces, to the relaxation energies, Huang–Rhys factors, light, barriers and cross-sections. Cross-sections follow Alkauskas, Yan and Van de Walle (Phys. Rev. B 90, 075202), on each method's anharmonic curves. All take HSE06's electron–phonon coupling with the bands within 26 meV of the edge, uncorrected for the cell's charge, and a point charge's Sommerfeld factor at HSE06's harmonic mean mass. That analysis is by our own code. There is no spin–orbit coupling, dispersion term, vibrational entropy or narrowing of the gap by vibrations.", "lab_check": {"result": "This kind missed most of the marks that were set before it was compared with measurements. Only its levels passed. The figures are HSE06's, mostly for Si, Ge and GaN, and no gate oxide or silicon nitride was checked.", "levels": "Passed in HSE06 and DD-r²SCAN, and missed in the other two. 55 of 57 were found, and missed by 0.13 eV on average (10% of the gap), and by up to 0.67. DD-r²SCAN's missed by 0.13, HISS's by 0.18 and r²SCAN's by 0.28. Differences within a host missed by 0.14 eV, which is 90% of their mean size, though those over 0.2 eV had the right sign in 93% of pairs. The only three in oxides (Ga₂O₃ and ZnO) were all about 0.4 eV too shallow (34 to 71% of their depth). HSE06's gaps of GaN and AlN are 8% too narrow, and the other hybrids' 5 to 16% too wide. Oxides' gaps may be further off.", "relaxation_energies": "Missed. 20 were too large by 0.17 eV on average (53% of the measured mean), as an offset and not a factor, and the other hybrids' were larger still. In GaN about 0.07 eV of that comes from how the measured ones are defined. Changes within a host were good to 28%, and those over 0.1 eV had the right sign in 96% of pairs. Ten phonon energies were 37% too low, largely as they leave out the ions beyond the cell.", "light": "Missed. All 16 energies were too low, by 0.45 eV on average (17%; DD-r²SCAN's missed by 12% and HISS's by 11%) and by up to 1.3 in ZnO, though changes over 0.2 eV within a host all had the right sign. Ten widths in GaN were within 11% on average, but their order was unreliable.", "cross_sections": "Missed badly. 30 of 44 got a value. The 16 that release under three times their relaxation energy were off by a median factor of 10, and by up to 10⁵. The other 14 were off by a median factor of about 6,000, and by up to 10¹⁰ or more, nearly all too low, as were all 7 at attractive centres.", "barriers": "Missed. The cross-sections' own had a value for only 11, which missed by 0.02 eV on average, or as much as their size. Of the 16 classical barriers on the curves, 8 were under 0.1 eV, and the rest were 0.12 to 2.3 eV. So a high barrier or a small cross-section here doesn't show that the real capture is slow."}, "known_error": "A random sample, of 69 levels of 25 defects, was repeated in HSE06 in a cell about twice as large, at one k-point. In gaps over 2 eV the levels moved by 0.3% of the gap on average, the relaxation energies by 1.5% of their mean and the barriers by 5% of theirs. In narrower gaps those were 1.3%, 7% and 27%, the last mostly in a few cases. Cross-sections typically moved under twofold, but at worst by over 10⁵ (in Ge). By the later, fuller set of those repeats, about one in nine distances between the minima, and one in seven Huang–Rhys factors, moved by 10% or more. Searching 26 crossings in all coordinates changed their barriers by about 20% of their mean, and lowered 5 by over 0.1 eV. In a small cell, VASP's HSE06 repeated 172 sums of the two relaxation energies to 0.3% of their mean in the wider gaps, and to 0.5% in the narrower. In one more it ended in another electronic state, and was 55% higher. A barrier that rests on an extended curve is rough. Searching 47 defects again, with three times the random moves, found a state that was over 0.1 eV lower at 5 of their 154 stable charges (3%), all in oxides.", "definitions": "Q is the mass-weighted distance along the straight line from the higher charge's minimum (x = 0) to the lower's (x = 1). A charge's relaxation energy is its energy at the other's structure above its own minimum. Its phonon energy is from the cell's curvature along Q about that minimum, and its Huang–Rhys factor counts the phonons in its relaxation. A barrier on the curves is the least classical energy at which the two states meet, with the carrier at its band's edge. Tunnelling or a crossing off the line can make a real activation energy far lower, and a repulsive centre's field adds to it. Marcus's is (released − λ)²/4λ, for the mean relaxation energy λ, where the two are within twofold. A capture is inverted if it releases more than the final charge's relaxation energy. Light's energies are vertical ones, between the level and that band's edge. They're given where they lie in the gap and both charges keep the carrier on the defect, and don't show that it glows. A width is at half height, for a Gaussian. It takes one vibration along the line for all those in the cell, and so is narrower than they would give wherever soft and stiff ones both take part. A cross-section is for direct capture by many phonons alone, into one final structure, and is the coefficient over √(3kT/m), with the density-of-states mass. It leaves out capture through excited or hydrogen-like states, other vibrations, Auger capture and light, so a real one can be far larger. The carrier is taken to be in its band, though many oxides trap holes by themselves. A host's atom between the sites, with an empty site beside it, has sometimes just swung aside by about 1 Å, with its bonds whole. A small v is a vacancy.", "notes_with_values_in_HSE06_unless_they_name_another_method": ["In this host HSE06 traps a hole with no defect, about 0.18 eV from its band's edge. So a defect binds one only by as much as its level is deeper than that.", "Some of these results are doubtful; see the notes after them."], "band_gap_eV": {"HSE06": 5.29, "DD-r²SCAN": 6.01, "HISS": 6.14, "r²SCAN": 4.15}, "level_above_valence_band_eV": {"HSE06": 2.92, "DD-r²SCAN": 3.22, "HISS": 3.5, "r²SCAN": 2.03}, "distance_between_the_minima_u½Å": {"HSE06": 4.89, "DD-r²SCAN": 4.97, "HISS": 4.96, "r²SCAN": 4.89}, "longest_move_of_an_atom_Å": {"HSE06": 0.54, "DD-r²SCAN": 0.55, "HISS": 0.54, "r²SCAN": 0.56}, "part_of_each_relaxation_energy_from_ions_beyond_the_cell_eV": 0.27, "states": [{"charge": 3, "net_spin_μB": 0, "structure_in_HSE06": "One As lies between the sites, with 3 O at 1.84 to 2.16 Å and 2 Zr at 2.58 Å. A 3-fold site of O is empty, 1.82 Å from the As.", "relaxation_energy_eV": {"HSE06": 1.6, "DD-r²SCAN": 1.69, "HISS": 1.84, "r²SCAN": 1.38}, "phonon_energy_meV": {"HSE06": 45, "DD-r²SCAN": 47, "HISS": 48, "r²SCAN": 43}, "Huang_Rhys_factor": {"HSE06": 33.0, "DD-r²SCAN": 34.0, "HISS": 35.0, "r²SCAN": 29.0}}, {"charge": 2, "net_spin_μB": 1, "structure_in_HSE06": "One As lies between the sites, with 2 O at 1.89 to 2.28 Å and 3 Zr at 2.58 to 2.86 Å. A 3-fold site of O is empty, 1.53 Å from the As.", "relaxation_energy_eV": {"HSE06": 1.38, "DD-r²SCAN": 1.47, "HISS": 1.52, "r²SCAN": 1.37}, "phonon_energy_meV": {"HSE06": 24, "DD-r²SCAN": 24, "HISS": 25, "r²SCAN": 24}, "Huang_Rhys_factor": {"HSE06": 50.0, "DD-r²SCAN": 53.0, "HISS": 54.0, "r²SCAN": 50.0}}], "electron_capture": {"reaction": "As_O(+3) + e⁻ → As_O(+2)", "centre": "attractive", "energy_released_eV": {"HSE06": 2.37, "DD-r²SCAN": 2.79, "HISS": 2.64, "r²SCAN": 2.12}, "Marcus's_barrier_eV": {"HSE06": 0.13, "DD-r²SCAN": 0.23, "HISS": 0.14, "r²SCAN": 0.1}, "emitted_light_eV": {"HSE06": 0.99, "DD-r²SCAN": 1.32, "HISS": 1.12, "r²SCAN": 0.75}, "its_width_at_0_K_eV": {"HSE06": 0.43, "DD-r²SCAN": 0.44, "HISS": 0.44, "r²SCAN": 0.43}, "absorbed_light_that_frees_the_carrier_eV": {"HSE06": 3.97, "DD-r²SCAN": 4.48, "HISS": 4.47, "r²SCAN": 3.5}, "doubts_on_the_cross_section": "An attractive centre often captures much faster through its hydrogen-like states.", "direct_multiphonon_cross_section_at_300_K_cm²": {"HSE06": 6.2e-18, "DD-r²SCAN": 3e-20, "HISS": 1e-18, "r²SCAN": 1.7e-16}, "its_range_among_the_hybrids_in_decades": 2.3, "in_HSE06": {"coupling_eV_per_u½Å": 0.004, "coupling_taken_at": "As_O(+2)", "Sommerfeld_factor_at_300_K": 29.0, "coefficient_at_300_K_cm³_per_s": 4.1e-11, "cross_section_cm²": {"150 K": 7.3e-18, "450 K": 8.9e-18}, "its_activation_energy_near_300_K_eV": 0.01}}, "hole_capture": {"reaction": "As_O(+2) + h⁺ → As_O(+3)", "centre": "repulsive", "energy_released_eV": {"HSE06": 2.92, "DD-r²SCAN": 3.22, "HISS": 3.5, "r²SCAN": 2.03}, "barrier_on_the_curves_eV": {"HSE06": "not found, as the level stops moving", "DD-r²SCAN": "not found, as the level stops moving", "HISS": "not found, as the level stops moving"}, "Marcus's_barrier_eV": {"HSE06": 0.34, "DD-r²SCAN": 0.42, "HISS": 0.5, "r²SCAN": 0.08}, "emitted_light_eV": {"HSE06": 1.32, "DD-r²SCAN": 1.53, "HISS": 1.67, "r²SCAN": 0.65}, "its_width_at_0_K_eV": {"HSE06": 0.41, "DD-r²SCAN": 0.41, "HISS": 0.42, "r²SCAN": 0.4}, "absorbed_light_that_frees_the_carrier_eV": {"HSE06": 4.3, "DD-r²SCAN": 4.69, "HISS": 5.02, "r²SCAN": 3.4}, "doubts_on_the_cross_section": "A point charge overstates the repulsion of so heavy or weakly screened a carrier.", "direct_multiphonon_cross_section_at_300_K_cm²": {"r²SCAN": 3.4e-21}, "in_HSE06": {"coupling_eV_per_u½Å": 0.011, "coupling_taken_at": "As_O(+3)", "Sommerfeld_factor_at_300_K": 2.9e-05}}, "agreement_between_methods": {"the_level_lies": {"in the gap's upper half": "HSE06, DD-r²SCAN and HISS", "in the gap's lower half": "r²SCAN"}, "the_electron's_capture_is": {"inverted": "HSE06, DD-r²SCAN, HISS and r²SCAN"}, "the_hole's_capture_is": {"inverted": "HSE06, DD-r²SCAN, HISS and r²SCAN"}, "range_of_λ_among_the_hybrids_as_percent_of_its_mean": 12}, "atoms_in_HSE06": {"orbital_that_takes_the_carrier": "By Löwdin's projections at x = 0.4 and one k-point, which can make like atoms differ, it has 37% on As1 (mostly p), 15% on Zr1 (mostly d), 11% on O1 (mostly p) and 6% on Zr3 (mostly d), and 2% on the half of the atoms that is furthest from the defect.", "bonds_and_near_distances_that_change_most_Å_from_+3_to_+2": ["O1–As1 1.843 → 2.675", "Zr1–As1 3.236 → 2.864", "Zr5–O1 2.314 → 2.150", "Zr4–O1 2.304 → 2.152", "Zr6–O1 2.166 → 2.040", "O8–Zr4 2.105 → 2.227"], "columns": "atom | place at x = 0, in Å from the defect's middle | move to x = 1, in Å | moments at x = 0 and 1, in μB | Bader charges likewise", "nearest_atoms": ["As1 | -0.30 0.81 0.28 | -0.10 -0.32 -0.17 | 0.00 0.46 | 0.70 0.17", "O1 | -0.45 2.40 1.21 | -0.28 0.40 0.22 | 0.00 0.04 | -1.30 -1.33", "O2 | -0.12 1.90 -1.29 | -0.01 -0.12 0.04 | 0.00 0.06 | -1.32 -1.31", "O3 | -0.16 0.02 2.29 | 0.00 -0.05 0.03 | 0.00 0.06 | -1.33 -1.32", "Zr1 | -1.65 -2.00 -0.57 | 0.04 -0.01 -0.01 | 0.00 0.11 | 2.68 2.62", "Zr2 | 1.16 -1.56 1.73 | -0.01 -0.01 -0.01 | 0.00 0.01 | 2.70 2.69", "O4 | -0.62 -2.45 1.20 | 0.00 -0.07 0.03 | 0.00 0.01 | -1.35 -1.35", "Zr3 | 1.85 0.81 -1.14 | -0.01 -0.02 0.02 | 0.00 0.08 | 2.57 2.57", "O5 | 2.55 -0.40 0.57 | 0.01 0.01 0.01 | 0.00 0.01 | -1.41 -1.40", "O6 | 0.69 -0.11 -2.62 | 0.04 0.05 -0.11 | 0.00 0.01 | -1.35 -1.35", "Zr4 | -2.06 1.05 2.15 | 0.12 0.10 -0.04 | 0.00 0.01 | 2.64 2.65", "O7 | -0.22 -3.27 -1.32 | 0.01 -0.03 0.00 | 0.00 0.00 | -1.34 -1.34", "Zr5 | -1.49 3.43 -0.58 | 0.02 -0.04 0.08 | 0.00 0.01 | 2.74 2.74", "Zr6 | 1.15 3.80 1.62 | -0.10 -0.02 0.01 | 0.00 0.01 | 2.73 2.73", "O8 | -3.02 -0.40 3.34 | 0.02 0.01 -0.02 | 0.00 0.00 | -1.38 -1.38", "O9 | -0.19 5.13 2.38 | 0.06 0.17 -0.04 | 0.00 0.00 | -1.33 -1.33"]}, "curves_in_HSE06": {"columns": "x | Q in u½Å | the cell's energy in eV above its own minimum, of As_O(+3) | of As_O(+2). Brackets mark a point that the curve leaves out, as one charge's electrons are changing their state there or before it, and a dash one that wasn't obtained.", "points": ["-0.47 | -2.30 | 2.676 | 4.503", "-0.38 | -1.85 | 1.458 | 3.194", "-0.27 | -1.33 | 0.627 | 2.234", "-0.21 | -1.01 | 0.318 | 1.828", "0.00 | 0.00 | 0.000 | 1.108", "0.20 | 0.98 | 0.156 | 0.733", "0.40 | 1.96 | 0.462 | 0.448", "0.60 | 2.93 | 0.781 | 0.218", "0.80 | 3.91 | 1.067 | 0.060", "1.00 | 4.89 | 1.332 | 0.000", "1.31 | 6.42 | 1.823 | 0.171", "1.58 | 7.73 | 2.437 | 0.618", "1.86 | 9.08 | 3.362 | 1.418", "2.14 | 10.44 | 4.669 | 2.624"]}, "host_crystal": {"primitive_cell_Å": ["5.1534 0.0000 -0.0098", "0.0000 5.2249 0.0000", "-0.8617 0.0000 5.2606"], "supercell_matrix": [[-1, -2, -1], [1, -2, 1], [-2, 1, 1]], "nearest_image_Å": 12.5, "means_over_directions_in_r²SCAN": {"optical_permittivity": 4.86, "static_permittivity": 20.1, "mean_longitudinal_optical_phonon_meV": 87}, "masses_of_one_band_and_valley_in_HSE06": {"electron": {"density_of_states": 3.1, "harmonic_mean": 1.4}, "hole": {"density_of_states": 3.3, "harmonic_mean": 2.6}}}, "notes_on_the_results": {"notes_with_values_in_HSE06_unless_they_name_another_method": ["This As_O(+3) lies 0.42 eV above the lowest that was found at that charge, which lies on site 1 of O's 2 kinds (4 Zr at a mean 2.21 Å in the crystal). The level between the two charges' lowest states, which needs a change of site, is at 3.33 eV from the valence band's edge.", "In As_O(+3), As has left its site.", "In As_O(+2), As has left its site.", "As_O(+2) is never the lowest charge (a negative U), by at least 0.29 eV: +3 and +1 are equal at 3.04 eV from the valence band's edge, though their lowest states and its own aren't all on one kind of site.", "In HSE06, DD-r²SCAN and HISS the level stops moving along the line before it reaches the valence band. An excited state, which an extended curve may follow, or other motions could still take it there, so this doesn't show that holes are captured slowly."]}, "run_times": ["HSE06 relaxation and search for lower electronic states in our DFT code, 4 runs (144 atoms): 24 to 35 s each on one H100.", "HSE06 in our DFT code: both charges' relaxations, the points of both curves, and the searches for lower electronic states (144 atoms): 192 s on one H100.", "HSE06 relaxation of the perfect supercell, and band edges in the primitive cell, in our DFT code (144 atoms): 16 s on one H200.", "HSE06 electron–phonon couplings with the band edges in our DFT code (144 atoms): 125 s on one H100.", "DD-r²SCAN in our DFT code: both charges' relaxations, the points of both curves, and the searches for lower electronic states (144 atoms): 241 s on one H100.", "DD-r²SCAN relaxation of the perfect supercell, and band edges in the primitive cell, in our DFT code (144 atoms): 24 s on one H200.", "HISS in our DFT code: both charges' relaxations, the points of both curves, and the searches for lower electronic states (144 atoms): 289 s on one H100.", "HISS relaxation of the perfect supercell, and band edges in the primitive cell, in our DFT code (144 atoms): 33 s on one H200.", "r²SCAN in our DFT code: both charges' relaxations, the points of both curves, and the searches for lower electronic states (144 atoms): 872 s on 32 vCPUs (Intel Xeon 6975P-C).", "r²SCAN relaxation of the perfect supercell, and band edges in the primitive cell, in our DFT code (144 atoms): 12 s on 32 vCPUs (AMD EPYC)."]}